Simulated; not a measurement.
{"material": "amorphous SiO₂/largely crystalline HfO₂ with an oxide layer of 75% Gd and 25% Mg", "family": "dipole layers between amorphous silica and largely crystalline hafnia", "design": {"dopant": "Gd", "codopant": "Mg", "share": 25}, "added_cations_1e14_per_cm2": {"Gd": 5.44, "Mg": 1.81}, "method": "Learned potentials made this structure. NEP89 quenched the two films, and PET-MAD relaxed them, and then, with every mass set to 25 u, melted the middle of the stack at 5000 K, held it at 3200 K for 4.5 ps, cooled it to 1400 K in 9 ps and then to 100 K, and relaxed it. r²SCAN in VASP at 420 eV (PAW, Γ point, dipole correction) then relaxed it for up to 12 steps, towards 0.12 eV/Å. Atoms tagged 0 stayed where the potentials put them, and those tagged 2 moved as one body. A threshold shift is the vacuum step of a blank, which is the same stack with a layer of HfO₂, less this stack's. The learned potential is poor for open 4f shells, so it melted Y in place of Gd, and only the DFT relaxation tells the two apart. There Gd is trivalent, with its 4f electrons held in the core, so their levels are left out of the gap. Our DFT code has no PAW file of Eu, Gd or Yb with 4f in the core, so VASP calculated these cells. The undoped ones are our DFT code's.", "check_against_measurements": "This method missed its check: for six elements, differences between mean shifts were 0.32 V off, where 0.25 was allowed and predicting no change gives 0.44. That supports a large change's direction, and not its size. The other quantities are unchecked. Measured with Gd alone, in other stacks: about −0.35 V from a cap of unknown dose, though +0.11 V without the gate's silicon overlayer (Caraveo-Frescas et al., Applied Physics Letters, 2012).", "limits": "There is no silicon channel, gate metal or fixed charge, and the layer was put at the interface by hand. The potentials have no explicit long-range electrostatics. PET-MAD's energies favour large dipoles more than r²SCAN's do, so it probably exaggerates differences between layers. The slab's free faces can set its gap. The melt's height is fixed by an assumed volume for each oxide, which the added thickness mostly repeats.", "note": "This is one small glass. Its step scatters from glass to glass by 0.6 to 1.2 V, depending on the layer, so only the mean of many is a prediction. A state's shares are of its weight inside VASP's PAW spheres, and another division would give other shares.", "zero_of_the_shifts": "The blank only adds HfO₂ to HfO₂, which should shift nothing, yet its vacuum step lies 0.26 ± 0.05 V from that of the stack with no layer, for an unknown cause. So the zero of these shifts is unsure by about that much, and those from the blank were mostly more negative than the measured ones.", "threshold_shift_of_all_cells_V": {"mean": -0.456, "standard_error": 0.075, "cells": 126, "mean_from_the_stack_with_no_layer": -0.186}, "r2SCAN": {"vacuum_step_hafnia_less_silica_eV": -1.631, "slab_gap_eV": 4.122, "highest_filled_state_shares": {"O": 0.94, "Si": 0.0, "Hf": 0.03, "Gd": 0.02, "Mg": 0.0}, "lowest_empty_state_shares": {"O": 0.15, "Si": 0.0, "Hf": 0.85, "Gd": 0.0, "Mg": 0.0}, "threshold_shift_V": -0.029, "largest_force_left_eV_per_angstrom": 0.173, "dopants": {"Gd": {"effective_coordination_number": 5.05, "oxygen_bond_angstrom": 2.289, "share_of_its_oxygens_on_Si": 0.36, "share_of_its_oxygens_on_Hf": 0.68}, "Mg": {"effective_coordination_number": 4.84, "oxygen_bond_angstrom": 2.075, "share_of_its_oxygens_on_Si": 0.0, "share_of_its_oxygens_on_Hf": 0.91}}, "Si_O_Si_bridges": 43, "oxygens_on_one_Si": 10, "O_O_bonds": 0}, "structure_from_the_learned_potentials": {"cell_angstrom": [10.5, 10.5, 29.0], "elements": "O O O O O O Si O O O O Si O Si O O O O O O Si Si O O O Si O O Si Si O O Si O O O Si Si O O O Si O Si O Si O O O O O Si Si Si O O Si Si O Si O Si O Si O O O Si O O O Si O Hf Hf O O Hf O Hf Hf O O Hf O O Hf O O O O O Hf Hf Hf O O O O O O Hf O Hf O O O Hf O Hf O Hf Hf Hf O O Hf O O O O O O Hf O O O O O O O O Hf O O O Hf Hf O O Hf Hf O O O Gd Mg Gd Gd O Gd O O O Mg O O O Gd O O O Gd", "tags": "0111001010010010101010111001010000101100101101000110011100100100110111011222112211222222211111112221222212221112211111212111122211211221212221111111111111111111111", "positions_angstrom": [[5.513, 0.102, 5.595], [9.846, 0.56, 9.89], [7.94, 7.88, 11.94], [6.123, 6.904, 10.428], [1.048, 9.253, 6.358], [4.401, 6.578, 8.483], [4.356, 3.646, 9.764], [0.268, 1.223, 5.554], [7.122, 1.292, 12.094], [9.171, 1.807, 7.54], [7.974, 6.078, 5.426], [10.148, 1.674, 13.841], [6.774, 4.021, 6.404], [9.333, 6.546, 8.167], [10.463, 0.925, 12.405], [2.059, 8.61, 8.672], [10.073, 8.979, 11.308], [5.366, 3.629, 8.486], [9.318, 6.872, 9.761], [2.837, 3.448, 9.045], [5.118, 7.678, 9.422], [8.251, 4.642, 6.204], [4.218, 4.888, 10.777], [8.669, 8.48, 15.878], [5.613, 7.454, 12.944], [6.03, 10.327, 8.609], [4.247, 4.987, 6.441], [6.303, 0.13, 10.123], [10.263, 1.562, 8.692], [2.411, 8.658, 10.258], [8.074, 7.434, 7.613], [4.642, 2.486, 6.187], [9.298, 1.867, 5.92], [9.106, 3.44, 5.482], [1.768, 10.037, 10.85], [2.879, 0.58, 6.094], [5.74, 1.134, 11.251], [1.081, 6.03, 11.679], [4.71, 0.629, 8.068], [7.489, 8.835, 5.499], [3.147, 1.458, 14.112], [4.408, 0.924, 6.478], [2.002, 7.352, 11.246], [4.53, 0.706, 13.809], [7.22, 0.104, 7.555], [6.73, 6.808, 11.955], [5.75, 8.758, 8.372], [9.016, 5.047, 7.594], [2.831, 7.26, 6.538], [2.074, 2.947, 11.575], [4.647, 9.778, 14.542], [1.318, 0.357, 6.474], [1.547, 7.996, 7.265], [1.605, 3.528, 10.133], [10.134, 6.524, 12.161], [1.101, 5.068, 10.408], [7.268, 7.373, 6.179], [4.265, 6.544, 6.861], [4.672, 0.401, 12.214], [5.257, 3.793, 6.873], [1.049, 0.831, 8.011], [7.28, 1.238, 13.709], [5.643, 7.14, 6.219], [7.098, 10.354, 5.944], [5.005, 2.418, 10.649], [4.027, 8.481, 10.362], [0.276, 7.023, 7.547], [0.182, 10.451, 11.14], [7.223, 5.395, 12.536], [0.289, 2.898, 9.428], [8.124, 0.929, 5.282], [9.335, 7.584, 11.219], [1.96, 10.235, 19.983], [0.358, 1.882, 23.287], [0.359, 7.137, 23.286], [5.611, 3.035, 23.709], [9.356, 5.603, 15.644], [5.368, 3.355, 18.222], [9.112, 8.287, 23.71], [9.11, 9.722, 22.182], [0.079, 0.934, 19.618], [5.594, 9.82, 19.97], [2.104, 8.285, 23.712], [7.358, 7.138, 23.291], [7.358, 0.633, 21.701], [3.858, 0.633, 21.699], [2.109, 4.471, 22.189], [5.609, 8.286, 23.718], [9.109, 5.844, 23.659], [5.828, 1.672, 19.167], [2.19, 4.705, 20.024], [5.347, 8.203, 16.618], [4.472, 5.017, 15.645], [1.405, 8.852, 18.39], [7.42, 0.494, 19.558], [10.308, 7.617, 18.855], [7.362, 3.359, 21.894], [3.859, 5.884, 21.704], [0.362, 5.876, 21.706], [9.13, 9.967, 20.159], [0.36, 3.35, 21.897], [3.858, 7.135, 23.29], [5.606, 0.595, 23.656], [2.108, 9.72, 22.181], [0.025, 10.292, 17.872], [0.359, 8.6, 21.887], [2.112, 5.842, 23.66], [5.61, 4.475, 22.185], [5.556, 3.464, 16.27], [3.936, 0.505, 19.373], [5.589, 7.053, 19.482], [5.608, 9.723, 22.186], [9.112, 4.473, 22.188], [7.224, 5.734, 19.553], [7.236, 4.269, 18.225], [9.205, 4.998, 19.959], [2.462, 3.211, 13.546], [5.471, 4.556, 20.054], [2.107, 3.032, 23.717], [3.252, 9.746, 17.871], [3.859, 3.358, 21.9], [0.502, 3.029, 14.012], [2.311, 7.265, 19.383], [3.903, 6.032, 19.601], [7.805, 7.013, 18.136], [9.108, 0.592, 23.654], [3.86, 8.606, 21.901], [0.358, 0.626, 21.702], [3.543, 2.26, 18.497], [0.71, 2.499, 18.613], [7.358, 5.885, 21.706], [8.545, 2.3, 13.887], [8.961, 0.093, 16.368], [9.109, 3.034, 23.714], [5.607, 5.844, 23.659], [7.642, 10.404, 14.537], [7.359, 1.889, 23.283], [9.411, 7.129, 17.013], [7.358, 8.607, 21.9], [2.107, 0.59, 23.653], [3.858, 1.885, 23.285], [0.572, 5.911, 19.594], [2.472, 4.061, 15.701], [1.185, 7.848, 16.576], [4.202, 4.337, 13.726], [9.307, 3.449, 17.975], [2.185, 3.616, 17.949], [3.437, 8.672, 15.925], [7.676, 4.598, 14.518], [7.507, 10.028, 17.831], [6.552, 8.33, 14.883], [8.568, 1.971, 16.659], [3.959, 4.999, 17.824], [8.818, 1.966, 19.55], [6.293, 8.465, 18.283], [1.787, 5.426, 13.014], [6.234, 5.961, 15.216], [10.353, 0.578, 14.98], [3.934, 6.103, 12.485], [3.275, 6.671, 15.011], [5.798, 1.695, 14.216], [0.524, 5.169, 17.702], [1.24, 5.749, 15.408]]}, "structure_after_r2SCAN": {"cell_angstrom": [10.5, 10.5, 29.0], "elements": "O O O O O O Si O O O O Si O Si O O O O O O Si Si O O O Si O O Si Si O O Si O O O Si Si O O O Si O Si O Si O O O O O Si Si Si O O Si Si O Si O Si O Si O O O Si O O O Si O Hf Hf O O Hf O Hf Hf O O Hf O O Hf O O O O O Hf Hf Hf O O O O O O Hf O Hf O O O Hf O Hf O Hf Hf Hf O O Hf O O O O O O Hf O O O O O O O O Hf O O O Hf Hf O O Hf Hf O O O Gd Mg Gd Gd O Gd O O O Mg O O O Gd O O O Gd", "tags": "0111001010010010101010111001010000101100101101000110011100100100110111011222112211222222211111112221222212221112211111212111122211211221212221111111111111111111111", "positions_angstrom": [[5.513, 0.102, 5.595], [9.847, 0.552, 9.886], [7.952, 7.852, 11.948], [6.101, 6.943, 10.434], [1.048, 9.253, 6.358], [4.401, 6.578, 8.483], [4.341, 3.655, 9.748], [0.268, 1.223, 5.554], [7.141, 1.426, 11.959], [9.171, 1.807, 7.54], [7.974, 6.078, 5.426], [10.162, 1.694, 13.803], [6.774, 4.021, 6.404], [9.333, 6.546, 8.167], [10.519, 0.907, 12.402], [2.059, 8.61, 8.672], [10.078, 8.972, 11.31], [5.366, 3.629, 8.486], [9.321, 6.868, 9.76], [2.837, 3.448, 9.045], [5.105, 7.69, 9.415], [8.251, 4.642, 6.204], [4.195, 4.905, 10.739], [8.503, 8.468, 15.724], [5.568, 7.683, 12.888], [6.03, 10.327, 8.609], [4.247, 4.987, 6.441], [6.25, 0.106, 10.133], [10.263, 1.562, 8.692], [2.405, 8.672, 10.244], [8.074, 7.434, 7.613], [4.642, 2.486, 6.187], [9.298, 1.867, 5.92], [9.106, 3.44, 5.482], [1.776, 10.044, 10.849], [2.879, 0.58, 6.094], [5.724, 1.163, 11.221], [1.063, 6.026, 11.574], [4.71, 0.629, 8.068], [7.489, 8.835, 5.499], [3.222, 1.638, 14.114], [4.408, 0.924, 6.478], [1.962, 7.366, 11.193], [4.616, 0.904, 13.86], [7.22, 0.104, 7.555], [6.666, 6.894, 11.974], [5.75, 8.758, 8.372], [9.016, 5.047, 7.594], [2.831, 7.26, 6.538], [2.042, 2.975, 11.553], [4.692, 10.041, 14.708], [1.318, 0.357, 6.474], [1.547, 7.996, 7.265], [1.591, 3.536, 10.102], [10.137, 6.509, 12.151], [1.077, 5.087, 10.296], [7.268, 7.373, 6.179], [4.265, 6.544, 6.861], [4.751, 0.453, 12.299], [5.257, 3.793, 6.873], [1.049, 0.831, 8.011], [7.348, 1.307, 13.555], [5.643, 7.14, 6.219], [7.098, 10.354, 5.944], [4.934, 2.407, 10.627], [4.016, 8.487, 10.363], [0.276, 7.023, 7.547], [0.19, 10.444, 11.131], [6.891, 5.432, 12.572], [0.274, 2.899, 9.416], [8.124, 0.929, 5.282], [9.334, 7.58, 11.217], [1.607, 10.268, 19.779], [-0.008, 1.926, 23.048], [-0.008, 7.181, 23.046], [5.245, 3.079, 23.469], [8.89, 5.434, 15.653], [4.995, 3.408, 18.042], [8.746, 8.33, 23.471], [8.743, 9.766, 21.942], [-0.284, 0.984, 19.391], [5.225, 9.86, 19.739], [1.737, 8.328, 23.472], [6.992, 7.182, 23.051], [6.992, 0.677, 21.461], [3.492, 0.676, 21.459], [1.742, 4.515, 21.949], [5.243, 8.33, 23.478], [8.743, 5.888, 23.42], [5.471, 1.669, 18.847], [1.842, 4.759, 19.811], [4.816, 8.052, 16.543], [4.153, 5.361, 15.643], [1.066, 8.873, 18.184], [7.07, 0.498, 19.286], [9.962, 7.655, 18.658], [6.996, 3.403, 21.655], [3.492, 5.928, 21.464], [-0.005, 5.919, 21.466], [8.757, 10.005, 19.93], [-0.006, 3.394, 21.657], [3.492, 7.179, 23.05], [5.239, 0.639, 23.416], [1.741, 9.764, 21.941], [-0.297, 10.324, 17.699], [-0.008, 8.643, 21.648], [1.745, 5.886, 23.421], [5.244, 4.519, 21.945], [5.228, 3.684, 16.103], [3.572, 0.567, 19.15], [5.252, 7.077, 19.363], [5.242, 9.767, 21.947], [8.746, 4.517, 21.948], [6.874, 5.75, 19.341], [6.88, 4.264, 18.062], [8.853, 5.057, 19.729], [2.44, 3.33, 13.5], [5.102, 4.584, 19.841], [1.74, 3.076, 23.477], [2.879, 9.848, 17.663], [3.493, 3.402, 21.66], [0.529, 3.03, 14.007], [1.953, 7.325, 19.221], [3.546, 6.121, 19.425], [7.419, 7.04, 17.932], [8.741, 0.636, 23.415], [3.493, 8.65, 21.662], [-0.008, 0.669, 21.463], [3.18, 2.341, 18.326], [0.362, 2.557, 18.415], [6.991, 5.929, 21.467], [8.61, 2.322, 13.745], [8.725, 0.08, 16.177], [8.743, 3.078, 23.474], [5.24, 5.888, 23.419], [7.576, 10.421, 14.331], [6.993, 1.933, 23.044], [9.068, 7.05, 16.878], [6.992, 8.65, 21.66], [1.741, 0.634, 23.413], [3.491, 1.929, 23.045], [0.231, 5.965, 19.395], [2.256, 4.268, 15.567], [0.903, 7.881, 16.399], [4.139, 4.48, 13.743], [8.979, 3.519, 17.645], [1.836, 3.714, 17.797], [3.081, 8.872, 15.666], [7.031, 4.388, 14.564], [7.133, 9.999, 17.562], [6.33, 8.381, 14.916], [8.212, 1.937, 16.407], [3.617, 5.089, 17.684], [8.441, 1.96, 19.231], [5.862, 8.479, 18.142], [1.756, 5.376, 12.879], [5.946, 6.113, 15.152], [10.271, 0.6, 14.97], [3.941, 6.196, 12.419], [2.959, 6.832, 14.739], [5.923, 1.924, 14.128], [0.222, 5.264, 17.503], [0.873, 5.798, 15.121]]}, "run_times": ["melt and quench of 2 cells with the learned potential PET-MAD, 64 runs (163 atoms): 2,871 to 4,697 s each on 4 vCPUs (AMD EPYC).", "r²SCAN relaxation in VASP, 126 runs (163 atoms): 988 to 4,144 s each on 16 vCPUs (AMD EPYC, Intel Xeon).", "HSE06 single point in VASP, 4 runs (163 atoms): 1,244 to 1,640 s each on 16 vCPUs (AMD EPYC, Intel Xeon)."]}